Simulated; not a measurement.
{"formula": "VB2", "space_group": "P6/mmm", "property": "core-level shift in X-ray photoemission", "of": {"line": "B 1s", "reference": "ZrB₂, in space group 191"}, "method": {"name": "r²SCAN without spin–orbit coupling, with a core electron lifted to the Fermi level on one atom in a supercell of 81 atoms, and the valence electrons relaxed (ΔSCF). Our own script subtracts the reference crystal's result", "program": "VASP 6.6.1", "known_error": "In our tests on 43 lines of metals it missed the measured shifts by 0.3 eV on average, and Pd's and Pt's in intermetallics were about 0.6 too high."}, "notes": ["A positive shift is a higher binding energy than the reference's. The initial-state part is from the level's depth in the ground state, and the screening part is positive where the hole is screened less well than in the reference. Satellites, vibrations and surfaces are left out.", "The level's depth is from the crystal's own cell, and the screening part from two runs of the supercell with the same settings, with the hole and without. There the hole's atom is a species of its own, and the others may have softer PAW files.", "The reference was calculated at its measured structure."], "values": {"binding_energy_from_the_fermi_level_eV": 188.24, "binding_energy_shift_eV": 0.34, "initial_state_part_eV": 0.35, "screening_part_eV": -0.01, "counted_from": "the Fermi level", "reference_counted_from": "the Fermi level"}, "structure": {"cell": {"a": 2.986, "c": 3.013}, "sites": [["V", "1a", 0, 0, 0], ["B", "2d", "1/3", "2/3", 0.5]], "relaxed_in": "r²SCAN", "starting_structure": "a measured one from the Crystallography Open Database"}, "ground_state": {"method": "r²SCAN", "program": "our DFT code", "energy_above_hull_meV_per_atom": 0, "magnetic_order": "none"}, "run_times": {"this_property": ["VASP, r²SCAN ground state with its core levels, 2 runs (3 atoms): 27 s (22×22×22 k-mesh) and 29 s (8,379 k-points) on 16 vCPUs (AMD EPYC).", "VASP, r²SCAN ΔSCF core-level binding energy from a ground state and a core-hole run, 2 runs (81 atoms): 12 min (48 k-points) and 14 min (4×4×4 k-mesh) on 16 vCPUs.", "Together these used 7.4 vCPU-hours.", "Its runs, timed or not, include those on its reference."]}}